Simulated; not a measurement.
{"formula": "NpO2", "space_group": "Fm-3m", "property": "magnetic ground state among collinear orders", "method": {"name": "r²SCAN", "program": "dft", "known_error": "On compounds of Ce, Yb and the actinides in our tests, it told rightly whether a magnet has a net moment or is an antiferromagnet in 29 of 41, and gave moments to 30 of 43 that have no magnetic order."}, "notes": ["The moments are spins alone, and a site's is that within a sphere whose radius is about 0.4 of its atom's shortest bond.", "The values with spin–orbit coupling rest on a further run, with no atom moved and the spins started along c. All the others leave it out.", "A partly filled 5f shell has several states in r²SCAN, and a calculation can end in one that is up to 0.1 eV per atom above the lowest, with another gap and another ranking of the magnetic orders.", "The moments on neptunium are the spins alone, without the orbital moment, which opposes the spin and is usually as large or larger. The real moments on neptunium, and their order, may be quite different, or they may vanish.", "r²SCAN puts the filled 5f levels of neptunium too high and the empty ones too low, so the real gap may be much wider than r²SCAN's, as it was by 1.5 to 2 eV in our tests of three dioxides.", "With spin–orbit coupling a gap in r²SCAN is usually too narrow, so it needn't be nearer the real one than the gap without."], "caution": "Some of these results are doubtful; see the notes after them.", "values": {"magnetic_order": "ferromagnetic", "kind_of_order_is_decided_in_this_method": true, "net_moment_μB_per_formula_unit": 3.0, "magnetisation_T": 0.87, "site_moments_μB": {"Np": 2.69}, "with_spin_orbit": {"sizes_of_spin_moments_μB": {"Np": 2.56}, "net_spin_moment_μB_per_formula_unit": 2.87}, "without_it_on_the_same_k_points": {"sizes_of_spin_moments_μB": {"Np": 2.69}, "net_spin_moment_μB_per_formula_unit": 3.0}, "list_of_orders": [{"order": "parallel spins", "energy_meV_per_magnetic_atom": 0}, {"order": "spins opposed in 1/4 of the Np–Np pairs at 3.84 Å and half at 5.43 Å", "energy_meV_per_magnetic_atom": 6.1}, {"order": "spins opposed in 1/3 of the Np–Np pairs at 3.84 Å and 1/3 at 5.43 Å", "energy_meV_per_magnetic_atom": 8.4}, {"order": "spins opposed in half of the Np–Np pairs at 3.84 Å and all at 5.43 Å", "energy_meV_per_magnetic_atom": 11.8}]}, "structure": {"cell": {"a": 5.429}, "sites": [["Np", "4a", 0, 0, 0], ["O", "8c", 0.25, 0.25, 0.25]], "relaxed_in": "r²SCAN", "starting_structure": "a measured one from the Crystallography Open Database"}, "ground_state": {"method": "r²SCAN", "program": "dft", "energy_above_hull_meV_per_atom": 0}, "notes_on_the_results": {"notes": ["By their coarse meshes of k-points, the list's energies can be several meV off.", "This is the lowest state found from seven collinear starts. The list's distances and energies, per Np, are from rougher runs with fewer k-points, on the structure relaxed from parallel spins. With the two compared states relaxed and with the full k-points, the best other state of short period lies 11.6 meV per Np higher. An order that turns over less often, as with two layers up and two down, lies closer to parallel spins, at +6.2 meV per Np with the full k-points, but isn't counted as the best other state. The list leaves out further states, from +16.2 up."]}}